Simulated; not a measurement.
{"formula": "CaAlGe", "space_group": "Pnma", "property": "relaxed structure and formation energy", "method": {"name": "r²SCAN", "program": "dft", "known_error": "On alloys and other crystals with few anions or none in our tests, it missed measured formation enthalpies by 0.05 eV per atom and volumes by 1.5% on average. Its competing phases and elements may have used any of our builds. Put on one zero, their energies agreed within 0.13 meV per atom in nine of ten, but about one magnetic run in fifty ended in another state."}, "notes": ["A learned potential took the relaxation's first steps, and DFT finished it. No distortion of lower symmetry was looked for, except any that an order of spins or orbitals brings, so the crystal may be unstable against one.", "The hull is built from a list of measured and predicted phases of these elements, in the same method. Most of those were relaxed by a learned potential and then loosely by DFT, which in a few left the potential's cell as it was.", "The states at the Fermi level are averaged over about 0.1 eV.", "The formation energy is relative to fcc Ca, fcc Al and diamond Ge."], "values": {"formation_energy_eV_per_atom": -0.504, "energy_above_hull_meV_per_atom": 60, "cohesive_energy_eV_per_atom": 3.69, "band_gap_eV": 0.0, "states_at_fermi_level_per_eV_per_atom": 0.31, "unenhanced_sommerfeld_coefficient_mJ_per_K2_per_mol_of_atoms": 0.73, "density_g_per_cm3": 3.56, "volume_Å3_per_atom": 21.72, "magnetic_order": "none", "dimensions_of_bonding": 3, "is_polar": false, "nearest_neighbours_Å": {"Al–Ge": 2.59, "Ca–Ge": 3.04}, "neighbours": {"Ca": "5 Ge (2 at 3.04, 1 at 3.09 and 2 at 3.17 Å) and 6 Al at 3.29 to 3.48 Å", "Al": "4 Ge (2 at 2.59, 1 at 2.61 and 1 at 3.16 Å), 2 Al at 3.07 Å and 6 Ca at 3.29 to 3.48 Å", "Ge": "4 Al (2 at 2.59, 1 at 2.61 and 1 at 3.16 Å) and 5 Ca (2 at 3.04, 1 at 3.09 and 2 at 3.17 Å)"}, "shortest_distances_of_other_pairs_Å": {"Ca–Ca": 3.75}, "lowest_mixture_of_other_formulas": [{"formula": "Ca3Al2Ge3", "space_group": "Pnma", "share_of_atoms": 0.667, "formation_energy_eV_per_atom": -0.628, "structure_is_from": "the Materials Project"}, {"formula": "CaAl2Ge2", "space_group": "P-3m1", "share_of_atoms": 0.208, "formation_energy_eV_per_atom": -0.481, "structure_is_from": "the Materials Project"}, {"formula": "CaAl2", "space_group": "Fd-3m", "share_of_atoms": 0.125, "formation_energy_eV_per_atom": -0.363, "structure_is_from": "the Materials Project"}], "energy_above_that_mixture_meV_per_atom": 60}, "structure": {"cell": {"a": 7.09, "b": 4.131, "c": 8.9}, "sites": [["Ca", "4c", 0.0228, 0.25, 0.1814], ["Al", "4c", 0.1404, 0.25, 0.5613], ["Ge", "4c", 0.2757, 0.25, 0.8992]], "relaxed_in": "r²SCAN", "before_relaxation": {"source": "a calculated one from the Alexandria database", "space_group": "Pnma", "cell": {"a": 7.1, "b": 4.215, "c": 8.769}, "sites": [["Ca", "4c", 0.0207, 0.25, 0.1793], ["Al", "4c", 0.1459, 0.25, 0.5663], ["Ge", "4c", 0.2775, 0.25, 0.8953]]}}, "notes_on_the_results": {"notes": ["Another structure of this formula, one built by analogy with a form of CaGaGe, in space group P6_3/mmc, lies 42 meV per atom below the crystal. That structure has a formation energy of −0.546 eV per atom and 22.4 Å³ per atom, and is listed with 12 atoms in its primitive cell. On its own mesh of k-points, that structure's gap is zero in r²SCAN.", "No moments survive from a start with parallel spins."]}, "run_times": {"relaxation_and_ground_state": ["The learned potential PET-MAD, first guess at the structure, which DFT may not use (12 atoms): 14 s on 4 vCPUs (Intel Xeon).", "r²SCAN single point, 4 runs (12 atoms): from 10 s (126 k-points, light settings) to 21 s (320 k-points) on 4 vCPUs (AMD EPYC), summing to 64 s.", "r²SCAN relaxation, 2 runs (12 atoms): 10 s (144 k-points, 6 steps) and 13 s (320 k-points, 5 steps) on 16 vCPUs.", "r²SCAN single point with band energies (12 atoms, 168 k-points, bands at 177 k-points): 11 s on 16 vCPUs (AMD EPYC).", "Together these used 14 vCPU-minutes."]}}